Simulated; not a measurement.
{"formula": "LiHf2VF11", "space_group": "C2/m", "property": "orbital make-up of the electronic states", "method": {"name": "r²SCAN+U (U = 1 eV on V), with Löwdin's projections of the states", "program": "our DFT code", "known_error": "In our tests on eleven compounds of Cr to Ni, VASP's U, which acts on other orbitals than our DFT code's, gave the d states 1 to 9 points more of the valence edge, in one made the lowest empty state another band's, and moved the d states' centre up by up to 0.4 eV and the anion's p down by up to 0.6 in the five where those were compared, while another choice of orbitals often changes a share by 10 to 60% of itself."}, "notes": ["Our DFT code projects the states on free atoms' orbitals, made orthogonal by Löwdin's method, and our own script averages over energy, so counts and shares are approximate.", "A shell's centre is the mean energy of the middle 80% of its filled states, over all its element's atoms, and its marks are the means around their 10% and 90% points. Its count includes its share of the bonds, so a formally empty shell has one too.", "What a shell has below the lowest energy that is counted, as in the 2s bands of N, O and F, is left out, so its count can be short.", "Energies are from the valence-band top, and states are counted down to −12 eV. A shell may have gaps between its marks, so its centre is a mean and needn't be a level. Weight in a distant band can pull a mark far out, and the centre too.", "The U lowers the filled states of the shell that it acts on and raises the empty ones, so these figures depend on its size.", "The shares of the highest filled and the lowest empty state are means over any states that are degenerate with them. Those within 0.3 eV can differ, since a flatter band nearby can outweigh that state.", "The rest of the states lies in shells that aren't named, such as most elements' outer s, or in no orbital, as between the atoms. Most metals' empty p shells aren't projected on, so their neighbours' counts and shares take in part of that weight.", "These states are calculated without spin–orbit coupling, which would split Hf 5d.", "The remaining notes are on the crystal's structure and ground state.", "In our tests on five chlorides and bromides, the gap in r²SCAN with a U was up to 1.5 eV too narrow. We have tested no fluoride, whose gap may be several eV too narrow.", "r²SCAN+U can choose the wrong magnetic order, or give one to a crystal that really has none."], "values": {"filled_shells": {"Hf 5d": {"electrons_per_atom": 1.4, "centre_eV": -7.76, "lower_mark_eV": -8.8, "upper_mark_eV": -6.4}, "V 3d": {"electrons_per_atom": 3.4, "centre_eV": -0.66, "lower_mark_eV": -6.8, "upper_mark_eV": 0.0}, "F 2p": {"electrons_per_atom": 5.6, "centre_eV": -6.63, "lower_mark_eV": -8.4, "upper_mark_eV": -5.5}}, "shares_within_0.3_eV_of_the_valence_band_top_percent": {"V 3d": 92, "F 2p": 6, "Hf 5d": 1, "the rest": 1}, "shares_within_0.3_eV_of_the_conduction_band_bottom_percent": {"Hf 5d": 84, "F 2p": 12, "V 3d": 1, "the rest": 3}, "shares_of_the_highest_filled_state_percent": {"V 3d": 91, "F 2p": 7, "Hf 5d": 1, "the rest": 1}, "shares_of_the_lowest_empty_state_percent": {"Hf 5d": 89, "F 2p": 9, "V 3d": 1, "the rest": 1}}, "structure": {"cell": {"a": 8.874, "b": 6.64, "c": 7.778, "beta": 116.84}, "sites": [["Li", "2a", 0, 0, 0], ["Hf", "4i", 0.4886, 0, 0.2256], ["V", "2c", 0, 0, 0.5], ["F", "2d", 0, 0.5, 0.5], ["F", "4g", 0, 0.3255, 0], ["F", "4i", 0.2396, 0, 0.0985], ["F", "4i", 0.2594, 0, 0.6438], ["F", "8j", -0.0038, 0.2052, 0.2972]], "relaxed_in": "r²SCAN+U (U = 1 eV on V)", "starting_structure": "a guess, made by putting other elements into another crystal's structure, and relaxing or resizing it with learned potentials"}, "ground_state": {"method": "r²SCAN+U", "program": "our DFT code", "energy_above_hull_meV_per_atom": 1, "magnetic_order": "antiferromagnetic"}, "run_times": {"this_property": ["Our DFT code, r²SCAN+U single point with density of states (30 atoms, 75 k-points, 700-point k-mesh for the density of states, spin-polarised): 2.8 min on 16 vCPUs (Intel Xeon)."]}}